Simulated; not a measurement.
{"formula": "HfIr", "space_group": "Cmcm", "property": "Bader charges", "method": {"name": "r²SCAN, with Bader's analysis of the density", "program": "our DFT code", "known_error": "In our tests on over 100 crystals, our DFT code's and VASP's mean charges of an element differed by 0.01 e in the median, and by about 0.3 e at most, in perchlorates, where our DFT code's match a calculation with all the electrons."}, "notes": ["Sites are numbered by element in the order of the structure's list, and are given only where an element's atoms differ by 0.05 e or more.", "A Bader charge is not an oxidation state: in a salt it's usually smaller, and in an alloy it also counts how the atoms share the space.", "Our own script averages the atoms' charges, and gives any maximum of the density on a bond between two like atoms of a non-metal or metalloid to those atoms.", "Electrons between the atoms, as in an electride, count as an atom's unless the density has a maximum there.", "The values leave out spin–orbit coupling."], "caution": "The crystal's structure or ground state is in some doubt; see the notes after the results.", "values": {"mean_charges_e": {"Hf": 1.8, "Ir": -1.8}, "charges_of_unlike_sites_e": {"Ir1": -1.59, "Ir2": -2.02}, "mean_basin_volumes_Å3": {"Hf": 12.5, "Ir": 23.2}}, "structure": {"cell": {"a": 3.333, "b": 19.634, "c": 4.361}, "sites": [["Hf", "4c", 0, 0.0606, 0.25], ["Hf", "4c", 0, 0.8052, 0.25], ["Ir", "4c", 0, 0.4434, 0.25], ["Ir", "4c", 0, 0.6679, 0.25]], "relaxed_in": "r²SCAN", "starting_structure": "a calculated one from the Alexandria database"}, "ground_state": {"method": "r²SCAN", "program": "our DFT code", "energy_above_hull_meV_per_atom": 0, "magnetic_order": "none"}, "notes_on_the_results": {"notes": ["The remaining notes are on the crystal's structure and ground state.", "Learned potentials relaxed some other structures of this formula and put them higher, and DFT didn't calculate them, so one may still be lower."]}, "run_times": {"this_property": ["Our DFT code, r²SCAN single point with Bader charges (8 atoms, 640 k-points): 44 s on 4 vCPUs (AMD EPYC)."]}}